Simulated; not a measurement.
{"formula": "SrMoO4", "space_group": "I4_1/a", "property": "the electronic and static permittivities, Born charges and optical vibrations at Γ", "method": {"name": "the dielectric response, starting from the crystal as relaxed in r²SCAN+D3", "program": "our DFT code", "run_in": "r²SCAN+D3", "as_run": ["Our DFT code calculated the response to a field and the vibrations at Γ by perturbation theory in r²SCAN+D3, for the relaxed crystal."], "by_quantity": ["birefringence: r²SCAN+D3, of the electrons alone, at long wavelengths; in size", "refractive index: r²SCAN+D3, of the electrons alone, at long wavelengths"], "in_general": "Perturbation theory gives the electronic permittivity and, except in most magnets, the Born charges. Where it can't take the ground state's functional, another stands in. Harmonic vibrations give the ions' part. Against measurements, r²SCAN's electronic permittivity was typically 5% off (HSE06's 2%), at worst 31% high or 66% low, and the top frequency 3%. Across 120 crystals, r²SCAN's static permittivity was typically 4% off below 20, and 21% above. Our DFT code gives the electrons' response and force constants. A repeat uses VASP. Our own scripts take slopes where runs give only forces or Berry phases, impose symmetry and sum rules, find the modes, and apply Gonze and Lee's formulas."}, "notes": ["Our DFT code calculated the response to a field and the vibrations at Γ by perturbation theory in r²SCAN+D3, for the relaxed crystal."], "values": {"electronic_permittivity": 3.49, "static_permittivity": 9.1, "refractive_index": 1.868, "birefringence": 0.003, "lowest_optical_vibration_at_Γ_in_cm⁻¹": 96, "highest_vibration_at_Γ_without_the_longitudinal_shift_in_cm⁻¹": 906, "highest_vibration_at_Γ_with_the_longitudinal_shift_in_cm⁻¹": 921}, "structure": {"origin_choice": 2, "cell": {"a": 5.39, "c": 11.921}, "sites": [["Sr", "4a", 0, 0.25, 0.125], ["Mo", "4b", 0, 0.25, 0.625], ["O", "16f", 0.1394, 0.0135, 0.7069]], "relaxed_in": "r²SCAN+D3", "starting_structure": "a measured one from the Crystallography Open Database"}, "notes_on_the_results": {"notes": ["Electronic permittivity ε∞, with the ions held: 3.49 in the plane of a and b and 3.50 along c, with a mean of 3.49. Well below the gap and above the vibrations, the mean gives a refractive index of 1.868, and the birefringence is 0.003, with the higher index for a field along c.", "Born charges in e, as means over directions: Sr +2.88, Mo +4.28, O −1.79 (principal values −3.25, −1.14 and −0.98).", "Static permittivity, with the ions free and the cell held: 9.83 in the plane of a and b and 7.79 along c, with a mean of 9.15. Of the 5.66 that the ions add to the mean, 2.19 comes from the vibration at 131 cm⁻¹ (kinetic energy 78% O and 20% Sr), 1.06 from that at 171 cm⁻¹ (44% Sr, 32% O and 24% Mo) and 0.63 from that at 159 cm⁻¹ (63% Sr and 29% Mo). The polar vibrations' mean frequency, weighted by what each adds and taken over inverse squares, is 168 cm⁻¹.", "Optical vibrations at Γ, without the longitudinal shift, run from 96 to 906 cm⁻¹, and number 33. The lowest one's kinetic energy is 63% Mo, 22% O and 15% Sr, and the highest one's 100% O. With the field that a long polar wave brings, the highest frequency in any direction is 921 cm⁻¹, and that vibration's kinetic energy is 79% O and 21% Mo."]}, "run_times": {"this_calculation": ["Our DFT code, r²SCAN+D3 DFPT Γ-point phonons, permittivity and Born charges with their ground state (12 atoms, 75 k-points): 2.4 min on 16 vCPUs (Intel Xeon)."]}}